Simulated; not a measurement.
{"formula": "MgIn2Se4", "space_group": "Fd-3m", "property": "relaxed structure and formation energy", "method": {"name": "r²SCAN+rVV10", "program": "dft"}, "notes": ["A learned potential took the relaxation's first steps, and DFT finished it. No distortion of lower symmetry was looked for, except any that an order of spins or orbitals brings, so the crystal may be unstable against one.", "The hull is built from a list of measured and predicted phases of these elements, in the same method. Most of those were relaxed by a learned potential and then loosely by DFT, which in a few left the potential's cell as it was.", "The formation energy is relative to hcp Mg, fcc In and trigonal Se.", "The relaxed crystal is itself among the listed phases, one from the Materials Project.", "The gap in r²SCAN+rVV10 is typically 20 to 30% too narrow, by our tests."], "values": {"formation_energy_eV_per_atom": -0.908, "energy_above_hull_meV_per_atom": 10, "cohesive_energy_eV_per_atom": 3.47, "band_gap_eV": 1.51, "gap_is_direct": true, "least_direct_gap_eV": 1.51, "density_g_per_cm3": 5.26, "volume_Å3_per_atom": 25.68, "magnetic_order": "none", "dimensions_of_bonding": 3, "is_polar": false, "nearest_neighbours_Å": {"Mg–Se": 2.58, "In–Se": 2.75}, "neighbours": {"Mg": "4 Se at 2.58 Å [MgSe₄ tetrahedron]", "In": "6 Se at 2.75 Å [InSe₆ octahedron, angles 87 to 93°]", "Se": "1 Mg at 2.58 Å and 3 In at 2.75 Å"}, "shortest_distances_of_other_pairs_Å": {"In–In": 3.99}, "lowest_mixture_of_other_formulas": [{"formula": "Mg2In2Se5", "space_group": "P-3m1", "share_of_atoms": 0.643, "formation_energy_eV_per_atom": -1.03, "structure_is_by_analogy": true}, {"formula": "In2Se3", "space_group": "I4_1/amd", "share_of_atoms": 0.357, "formation_energy_eV_per_atom": -0.674, "structure_is_by_analogy": true}], "energy_above_that_mixture_meV_per_atom": -5}, "structure": {"origin_choice": 2, "cell": {"a": 11.287}, "sites": [["Mg", "8a", 0.125, 0.125, 0.125], ["In", "16d", 0.5, 0.5, 0.5], ["Se", "32e", 0.257, 0.257, 0.257]], "relaxed_in": "r²SCAN+rVV10", "before_relaxation": {"source": "a calculated one from the Alexandria database", "space_group": "Fd-3m", "origin_choice": 2, "cell": {"a": 11.445}, "sites": [["Mg", "8a", 0.125, 0.125, 0.125], ["In", "16d", 0.5, 0.5, 0.5], ["Se", "32e", 0.2572, 0.2572, 0.2572]]}}, "notes_on_the_results": {"notes": ["Through its 4 Se, Mg shares corners with 12 In. Through its 6 Se, In shares edges with 6 In, and corners with 6 Mg.", "The crystal lies 10 meV per atom above another structure of this formula, one from the Materials Project in space group P-1. That structure has a formation energy of −0.918 eV per atom and 27.3 Å³ per atom, and is listed with 28 atoms in its primitive cell. On its own mesh of k-points, that structure's gap is 1.4 eV in r²SCAN+rVV10.", "No moments survive from a start with parallel spins.", "The band gap is direct, at Γ."], "on_the_method": {"known_error": "On compounds with a large volume per atom in our tests, it missed measured formation enthalpies by 0.06 eV per atom and volumes by 1.7% on average. Its competing phases and elements may have used any of our builds. Put on one zero, their energies agreed within 0.13 meV per atom in nine of ten, but about one magnetic run in fifty ended in another state."}}, "run_times": {"relaxation_and_ground_state": ["The learned potential PET-MAD, first guess at the structure, which DFT may not use (14 atoms): 14 s on 4 vCPUs (AMD EPYC).", "r²SCAN+rVV10 single point, 2 runs (14 atoms): 8 s (5×5×5 k-mesh) and 9 s (3×3×3 k-mesh, spin-polarised) on 4 vCPUs (AMD EPYC).", "r²SCAN+rVV10 relaxation (14 atoms, 3×3×3 k-mesh, 4 steps): 8 s on 4 vCPUs (AMD EPYC).", "r²SCAN+rVV10 single point with band energies, 2 runs (14 atoms, 3×3×3 k-mesh): 9 s (bands at 9 k-points) and 10 s (bands at 20 k-points) on 4 vCPUs (AMD EPYC).", "Together these used 3.9 vCPU-minutes."]}}